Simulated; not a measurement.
{"formula": "KNa3Au2As2", "space_group": "Pm", "property": "refractive index and optical absorption", "method": {"name": "r²SCAN by independent particles, moved to HSE06's gap, without excitons, local fields, phonons or spin–orbit coupling", "program": "dft", "known_error": "In our tests on 54 crystals with direct gaps over 1.2 eV, it missed the refractive index measured below the gap by 3% on average, while Abbe numbers were about a quarter too high, and absorption near the edge was often only half the measured."}, "notes": ["If p, d or f levels of Au form a band edge, spin–orbit coupling mixes them, which can brighten a weak or forbidden transition, though not one that parity forbids, and can shrink the spread between polarisations.", "Coordinates of k are in the reciprocal axes of the conventional cell.", "The remaining notes are on the crystal's structure and ground state.", "With spin–orbit coupling a gap in r²SCAN is usually too narrow, so it needn't be nearer the real one than the gap without."], "caution": "Some of these results are doubtful; see the notes after them.", "values": {"refractive_index_at_long_wavelengths": 3.13, "electronic_permittivity": 10.1, "refractive_index_at_589_nm": 3.05, "refractive_index_at_589_nm_by_polarisation": {"along b": 2.1, "at 37° from c": 2.93, "at 50° from a": 4.13}, "birefringence_at_long_wavelengths": 1.194, "birefringence_at_589_nm": 2.034, "abbe_number": null, "onset_of_direct_absorption_at_1_per_μm_eV": 1.29, "onset_above_band_gap_eV": 0.35, "onset_of_direct_absorption_at_10_per_μm_eV": 1.5, "direct_absorption_at_589_nm_per_μm": 22, "efficiency_of_an_ideal_solar_cell_0.5_μm_thick_by_direct_absorption_percent": 22.5}, "structure": {"cell": {"a": 5.703, "b": 5.851, "c": 6.001, "beta": 103.28}, "sites": [["K", "1a", 0, 0, 0], ["Na", "1a", 0.3561, 0, 0.6517], ["Na", "1b", 0.0693, 0.5, 0.3382], ["Na", "1b", 0.7004, 0.5, 0.6774], ["Au", "2c", 0.5371, 0.2531, 0.1694], ["As", "1a", 0.7951, 0, 0.4618], ["As", "1b", 0.2611, 0.5, 0.8786]], "relaxed_in": "r²SCAN", "starting_structure": "a calculated one from the Open Quantum Materials Database"}, "ground_state": {"method": "r²SCAN", "program": "dft", "energy_above_hull_meV_per_atom": 26, "magnetic_order": "none"}, "notes_on_the_results": {"notes": ["Every transition is moved up by 0.22 eV, which makes the least direct gap 1.14 eV, as in HSE06. The band gap in HSE06 is 0.94 eV, and without phonons nothing is absorbed between the two.", "The transition across r²SCAN's least direct gap, at the zone-boundary point k = (0.5, 0, −0.5), is weak: its Kane energy 2|p|²/m is 0.56 eV, as a mean over polarisations. The first transition at that point whose mean Kane energy is 1 eV or more lies 0.32 eV higher.", "Some polarisation reaches 1 per μm at 1.18 eV, and at 1.58 eV all of them do, a spread of 0.40 eV. The first polarisation lies at 32° from c and the last at 26° from a, 71° apart.", "Up to 8 eV, the mean ε₂, smoothed by 0.1 eV, has peaks of 12 at 1.7 eV and 11 at 3.5 eV.", "Light of 589 nm lies above the direct gap, so the index there is the real part of a complex one, which we haven't tested and which can change fast with the wavelength. The mean index rises by 0.0420 from 656 to 486 nm, for an Abbe number of 48.9, which doesn't count, since the crystal absorbs at or near those wavelengths.", "The mean indices, the absorption, its onsets and the efficiency are from n and k averaged over the three principal polarisations, whose permittivities are the eigenvalues of the complex tensor. The electronic permittivity is the mean of those eigenvalues in the static limit, and so needn't be the mean index squared. At 589 nm the three polarisations have indices of 2.10, 2.93 and 4.13, and coefficients 4πk/λ of 49, 4.5 and 13 per μm. The onsets that are given for single polarisations are for linear ones, which needn't be these. Where the polarisations differ much, a real film or powder can be far from their mean, depending on its grains' size and orientation. Strong transitions at lower photon energies push at least one polarisation's ε₁ near or below zero there. Local fields and those transitions' lifetimes would move and weaken that resonance, so the values at this wavelength are only rough.", "Sunlight (AM1.5G) offers 51.5 mA/cm² above the band gap of 0.94 eV, of which a film 500 nm thick on a mirror, with no reflection at its front, absorbs 37.9 by direct transitions. With only the radiative loss of a perfect absorber with that gap, a film's efficiency would be 22.5%.", "Spin–orbit coupling, which is left out, narrows the least direct gap by 0.09 eV, and may move the onsets by as much.", "The onsets share the error of HSE06's gap. In our tests on 27 semiconductors to which it gave under 1 eV, HSE06 missed the measured gap by 0.2 eV on average.", "The remaining notes are on the crystal's structure and ground state.", "At its size, the gap in r²SCAN is typically 20 to 40% too narrow, by our tests, and can be under half the real one."]}, "run_times": {"this_property": ["HSE06 single point with band energies (8 atoms, 90 k-points, bands at 8 k-points): 33 s on 16 vCPUs (Intel Xeon).", "r²SCAN single point with independent-particle optics (8 atoms, 168 k-points, 84-point k-mesh for the optics, 89 bands, k·p interpolation between the k-points): 79 s on 4 vCPUs (Intel Xeon).", "r²SCAN single point with independent-particle optics (8 atoms, 168 k-points, 1 k-point for the optics, 13 empty bands): 47 s on 4 vCPUs (Intel Xeon).", "Together these used 17 vCPU-minutes."]}}